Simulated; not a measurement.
{"formula": "Ta7Mo", "space_group": "R-3m", "property": "plasma frequency and Fermi velocity", "method": {"name": "r²SCAN", "program": "The DFT code and BoltzTraP2 26.3.1", "known_error": "In our tests on 28 metals, its plasma frequencies missed the measured ones by 13% in the median and were mostly too high, most of all in the magnets Fe and FeSn, at 1.7 and 2.6 times the measured."}, "notes": ["BoltzTraP2 interpolated the bands from 2891 irreducible k-points. The sums over the Fermi surface are at 300 K, without spin–orbit coupling. The plasma frequency is Drude's, unscreened. All electrons are taken to have one mean free path λ, which isn't calculated. Correlations that make electrons heavier are left out."], "caution": "The crystal's structure or ground state is in some doubt; see the notes after the results.", "structure": {"cell": {"a": 4.636, "c": 22.812}, "sites": [["Ta", "3a", 0, 0, 0], ["Ta", "6c", 0, 0, 0.1275], ["Ta", "6c", 0, 0, 0.253], ["Ta", "6c", 0, 0, 0.3778], ["Mo", "3b", 0, 0, 0.5]], "relaxed_in": "r²SCAN", "starting_structure": "a calculated one from the Alexandria database"}, "values": {"plasma_frequency_eV": 5.86, "rms_fermi_velocity_1e5_m_per_s": 4.67, "resistivity_times_mean_free_path_1e-16_ohm_m2": 7.3, "lowest_plasma_frequency_eV": 5.68, "highest_plasma_frequency_eV": 6.19, "resistivity_times_mean_free_path_along_best_axis_1e-16_ohm_m2": 6.95, "resistivity_times_mean_free_path_along_worst_axis_1e-16_ohm_m2": 7.49}, "ground_state": {"method": "r²SCAN", "program": "dft", "energy_above_hull_meV_per_atom": 23, "magnetic_order": "none"}, "notes_on_the_results": {"notes": ["The plasma frequency is 5.68 eV in the ab plane and 6.19 along c, with a root mean square of 5.86. On their own k-mesh, these sums have 1.06 states per eV and atom at the Fermi level.", "The resistivity times λ is 7.49 × 10⁻¹⁶ Ω m² in the ab plane and 6.95 along c, with a harmonic mean of 7.30.", "The remaining notes are on the crystal's structure and ground state.", "Another structure of this formula, one from Alexandria in space group Cmmm, lies 5 meV per atom below the crystal."]}, "run_times": {"this_property": ["r²SCAN single point with band energies, 2 runs (8 atoms, 392 k-points): 16 s (bands at 58 k-points) and 31 s (bands at 144 k-points) on 4 vCPUs (Intel Xeon).", "r²SCAN single point with band energies, 8 runs (8 atoms, 392 k-points): from 6 s (bands at 396 k-points) to 22 s (bands at 320 k-points) on 16 vCPUs, summing to 2.0 min.", "BoltzTraP2, band interpolation and Boltzmann transport, 5 runs (8 atoms, 10 bands): from 7 s (58 irreducible k-points) to 62 s (2,891 irreducible k-points) on 4 vCPUs (AMD EPYC), summing to 96 s.", "Together these used 42 vCPU-minutes."]}}